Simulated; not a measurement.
{"title": "On bare CuO(111), TiCl₄ converts the oxide: one Cu atom leaves with Cl ligands, and the rest of the reagent stays", "sort": "conversion", "process": "A model of a step in thermal atomic layer etching. Materials and reagents are varied systematically, so this pair needn't be a known or workable etch.", "surface": "bare CuO(111). The reacting atom is one of the top Cu atoms, chosen for its low coordination. It starts with 3 O as neighbours.", "notation": "Each energy is that of its equation's right side less the left, so it's negative where energy is released. What isn't in square brackets is a gas.", "series": [{"series": "On oxides, TiCl₄ converts the oxide: a metal atom leaves with Cl ligands, and the rest of the reagent stays", "what_changes": "the surface", "here": "bare CuO(111)"}, {"series": "On bare CuO(111), a reagent converts the oxide: one Cu atom leaves with Cl ligands, and the rest of the reagent stays", "what_changes": "the reagent", "here": "TiCl₄"}, {"series": "On bare CuO(111), MCl₄ converts the oxide: one Cu atom leaves with Cl ligands, and the rest of the reagent stays", "what_changes": "the central atom M", "here": "Ti"}], "method": {"slab": "The slab was cut from the crystal, at r²SCAN+rVV10's lattice, as a stoichiometric and nonpolar one whose ending the learned potential PET-MAD chose. Both its sides were relaxed in r²SCAN+rVV10 before its lowest atoms were held. Its ions start in high spin, in an antiferromagnetic order. The searches for lower electronic states keep that order, and no Hubbard U is used. For this record DFT relaxed all but the 32 held atoms of the slab's 128 (Cu₆₄O₆₄), in a periodic cell of 11.49 by 12.90 Å at 111° (1.39 nm²) that is 27.5 Å high.", "dft": "Plane-wave PAW DFT in our DFT code, with a cutoff of 570 eV (around which the plane waves fade out), a 2×2 mesh of k-points shifted from Γ by 0.5 and 0.5 of a step, Gaussian smearing of 0.02 eV and a dipole correction. Each gas is one molecule in a box, at the same cutoff. Structures were converged on r²SCAN+rVV10's own forces, to 0.03 eV/Å unless a doubt says otherwise, by our optimiser, in which a learned potential only chooses the next point. Each energy is then a single point with a search for lower electronic states, magnetic ones included. The values in HSE06-D3(BJ), rev-vdW-DF2 and RPBE are such single points on r²SCAN+rVV10's structures, and not those methods' own minima or saddles. RPBE has no dispersion term, so can put a state that dispersion binds, as it does a large adsorbed molecule, far too high.", "search": "Each changed surface was searched with the potential PET-MAD-S 1.6, learned from r²SCAN without spin, with D3(BJ) added, in 432 relaxations from random starts, short hot dynamics, ligands placed anew and hops of anions. The lowest forms were then annealed and ranked again by a second learned potential, for further starts. Only forms in which every ligand is whole and bonded to some metal atom or the new centre, and no other metal atom has moved by over 1.6 Å, were counted. Those counts include a deeper search, from new starts and with more moves of anions, for the surface with 1 Ti in place of its Cu atom, and 2 Cl adsorbed. Molecules' shapes and spins were searched with the learned potential OrbMol-v2. DFT relaxed the lowest one or few of each, and its own lowest is given. A lower form may exist."}, "known_errors": ["This sort of step hasn't been checked against measurements on surfaces.", "A search with twice the effort and another seed led DFT to a form of one of the changed surfaces over 0.1 eV lower in 11 of 46 repeated cases (by up to 1.33 eV). Those repeats were made without any deeper search. On halides, slabs with 1.5 to 2.1 times the atoms changed 12 cases' energies by 0.076 eV on average (2.1% of their mean size), and by at most 0.22. VASP, on the same structures and where it found the same total moments, changed 26 cases' energies by 0.035 eV on average (1.3% of their mean size), and by at most 0.18. A finer k-mesh changed 24 cases' energies by 0.007 eV on average (0.2% of their mean size), and by at most 0.08.", "With two or more ligands on the atom, one search alone can miss a far lower form. ", "Molecules and crystals passed our check of the changes between like cases, against measured or tabulated enthalpies, which include the vibrations that these energies lack. r²SCAN+rVV10's mean errors, with their shares of the enthalpies' mean size, were 0.17 eV (5%) for 19 sublimations of halides, 0.10 eV (9%) for 13 gaseous dimers and adducts, 0.31 eV (33%) for 9 gas reactions that each exchange two to four F for Cl (half of it from InF₃ alone) and 0.33 eV (35%) for 4 reactions that form gaseous acetylacetonates. In the first two groups its values mostly lie above the enthalpies. On r²SCAN+rVV10's structures the four shares were 4, 8, 50 and 52% in HSE06-D3(BJ); 11, 10, 39 and 46% in rev-vdW-DF2; 43, 42, 41 and 53% in RPBE; 4, 5, 35 and 24% in ωB97M-V.", "Energies are electronic ones, extrapolated to no smearing, with no zero-point, thermal or entropy terms and no spin–orbit coupling. They hold for this slab and coverage, and the slab's size wasn't varied for this case.", "These are differences between minima. No barrier was calculated, nor any decomposition of the ligands, and each gas is the one written molecule, though some would condense or form larger ones.", "A conversion counts from the free reagent and the bare surface, so it includes the binding of all that stays. The merely adsorbed reagent may lie far lower, so a negative value doesn't show that the oxide is etched."], "doubts": ["r²SCAN+rVV10 makes CuO's cell 10% shorter along a and 14% longer along b than measured (Crystallography Open Database, 7212242), and the slab has that lattice."], "values": [{"quantity": "energy of the conversion", "definition": "[the starting surface] + TiCl₄ → [the surface with 1 Ti in place of its Cu atom, and 2 Cl adsorbed] + CuCl₂", "eV": {"r²SCAN+rVV10": -1.12, "HSE06-D3(BJ)": -1.6, "rev-vdW-DF2": -0.56, "RPBE": -0.21}, "agreement": "The 3 methods with dispersion agree on the sign, and span 1.04 eV, or 93% of r²SCAN+rVV10's value. RPBE, without dispersion, has the same sign as r²SCAN+rVV10."}], "notes": ["For the surface with 1 Ti in place of its Cu atom, and 2 Cl adsorbed, a form whose total moment is 2 μB larger lies only 0.05 eV higher in r²SCAN+rVV10. The other methods didn't calculate it.", "In RPBE and rev-vdW-DF2 a slab has next to no gap where r²SCAN+rVV10 gives it one, so those values are less sure.", "rev-vdW-DF2's values are less sure, since the program warned of the starting surface, the surface with 1 Ti in place of its Cu atom, and 2 Cl adsorbed and CuCl₂ (changed order, unconfirmed state, lower energy magnetic state, fractionally occupied shell).", "In rev-vdW-DF2 the atoms' moments differ much from r²SCAN+rVV10's in the starting surface and the surface with 1 Ti in place of its Cu atom, and 2 Cl adsorbed.", "RPBE's values are less sure, since the program warned of the starting surface, the surface with 1 Ti in place of its Cu atom, and 2 Cl adsorbed and CuCl₂ (changed order, lower energy magnetic state, unconfirmed state, changed orbitals).", "In RPBE the atoms' moments differ much from r²SCAN+rVV10's in the starting surface and the surface with 1 Ti in place of its Cu atom, and 2 Cl adsorbed."], "states": {"about": "All of these are r²SCAN+rVV10's, unless a key names another method. An atom's number is its place in the cell, and a bonded neighbour is any atom within about 1.3 times the sum of the covalent radii. Atoms' moments are Hirshfeld's. A slab's gap and edges are those of the whole thin slab at its k-points, surface states and underside included, so they aren't the material's own. Those points omit Γ, so they can overstate even the slab's gap, and serve only to compare states. Where a molecule has no bound empty level, its LUMO is a state of its box. The dipole is the whole cell's, and is positive where its positive end is on top. Numbers differ from state to state. Positions are those of the reacting atom, its ligands and their bonded neighbours, or of the atoms around a vacancy, with the vacuum along +z.", "each": [{"state": "the starting surface", "formula": "Cu₆₄O₆₄", "bonded_neighbours_Å": {"Cu60": "O120 1.81, O112 1.90, O100 1.93"}, "bonds_that_tie_it_to_the_surface_Å": {"Cu60": [1.81, 1.9, 1.93]}, "bader_charges_e": {"Cu60": 0.99}, "moments_muB": {"cell": 0.0, "Cu60": 0.51, "sizes on the other Cu": "0.51 to 0.57"}, "gap_eV": {"r²SCAN+rVV10": 0.4, "HSE06-D3(BJ)": 2.13}, "band_edges_from_the_vacuum_eV": {"r²SCAN+rVV10": {"highest_filled": -5.41, "lowest_empty": -5.01}, "HSE06-D3(BJ)": {"highest_filled": -6.24, "lowest_empty": -4.11}}, "dipole_e_Å": 0.0, "positions_Å": "Cu60 -0.82 9.62 13.59; O100 -0.86 9.41 11.67; O112 -0.52 11.47 13.26; O120 -1.07 7.91 14.11"}, {"state": "TiCl₄", "formula": "TiCl₄", "bonded_neighbours_Å": {"Ti1": "Cl3 2.17, Cl4 2.17, Cl5 2.17, Cl2 2.17"}, "bader_charges_e": {"Ti1": 2.03, "Cl5": -0.51}}, {"state": "the surface with 1 Ti in place of its Cu atom, and 2 Cl adsorbed", "formula": "Cu₆₃TiO₆₄Cl₂", "other_starts_relaxed_by_dft_lie_higher_by_eV": [0.01, 0.05, 0.05, 0.16], "bonded_neighbours_Å": {"Ti128": "O118 1.82, O119 1.82, O99 1.96, O111 2.02, Cl129 2.42"}, "bonds_that_tie_it_to_the_surface_Å": {"Ti128": [1.82, 1.82, 1.96, 2.02]}, "ligands'_bonds_to_metal_atoms_Å": ["Cl: Cl129–Cu45 2.41, Cl129–Ti128 2.42", "Cl: Cl130–Cu36 2.31, Cl130–Cu61 2.27"], "bader_charges_e": {"Ti128": 2.2, "Cl129": -0.61, "Cl130": -0.53, "sum over the ligands": -1.14}, "moments_muB": {"cell": -1.0, "Ti128": 0.0, "sizes on the other Cu": "0.48 to 0.57"}, "gap_eV": {"r²SCAN+rVV10": 0.3, "HSE06-D3(BJ)": 1.85}, "band_edges_from_the_vacuum_eV": {"r²SCAN+rVV10": {"highest_filled": -5.77, "lowest_empty": -5.47}, "HSE06-D3(BJ)": {"highest_filled": -6.62, "lowest_empty": -4.77}}, "dipole_e_Å": -0.34, "positions_Å": "Cu36 4.82 9.70 13.69; Cu45 -3.60 9.67 13.67; Cu61 2.28 9.87 13.69; O99 -0.77 9.39 11.85; O111 -0.36 11.41 13.33; O118 0.97 8.56 14.16; O119 -1.43 7.84 13.91; Ti128 -0.57 9.45 13.80; Cl129 -2.13 10.14 15.52; Cl130 3.54 10.25 15.53"}, {"state": "CuCl₂", "formula": "CuCl₂", "bonded_neighbours_Å": {"Cu1": "Cl2 2.03, Cl3 2.03"}, "bader_charges_e": {"Cu1": 0.87, "Cl2": -0.43, "Cl3": -0.43}, "moments_muB": {"molecule": 1.0, "Cu1": 0.49, "Cl2": 0.26, "Cl3": 0.26}, "homo_lumo_gap_eV": {"r²SCAN+rVV10": 0.42, "HSE06-D3(BJ)": 2.12}, "positions_Å": "Cu1 8.01 8.00 8.50; Cl2 8.11 8.08 6.47; Cl3 7.90 7.93 10.53"}]}, "run_times": ["r²SCAN+rVV10 relaxation in our DFT code, with the learned potential PET-MAD choosing the steps, 7 runs (128 to 130 atoms): 198 to 3,232 s each on 32 vCPUs (AMD EPYC, Intel Xeon).", "r²SCAN+rVV10 single point in our DFT code, with a search for lower electronic states, 6 runs (128 to 130 atoms): 433 to 2,197 s each on 32 vCPUs (AMD EPYC, Intel Xeon).", "search for low forms with the learned potential PET-MAD and D3(BJ), 4 runs (129 to 130 atoms): 1,047 to 3,234 s each on 16 vCPUs (AMD EPYC, Intel Xeon).", "search for low forms with the learned potential PET-MAD and D3(BJ) (128 atoms): 2,122 s on 32 vCPUs (AMD EPYC).", "rev-vdW-DF2 single point in our DFT code, with a search for lower electronic states, 2 runs (128 to 130 atoms): 668 to 1,757 s each on 32 vCPUs (AMD EPYC).", "RPBE single point in our DFT code, with a search for lower electronic states, 2 runs (128 to 130 atoms): 2,203 to 6,402 s each on 32 vCPUs (AMD EPYC, Intel Xeon).", "HSE06-D3(BJ) single point in our DFT code, with a search for lower electronic states, 2 runs (128 to 130 atoms): 51 to 60 s each on one H100.", "search for a molecule's low forms with the learned potential OrbMol-v2, 2 runs (3 to 5 atoms): 11 to 16 s each on 8 vCPUs (AMD EPYC).", "r²SCAN+rVV10 relaxation of a molecule in our DFT code, with the learned potential OrbMol-v2 choosing the steps, 2 runs (3 to 5 atoms): 15 to 60 s each on 16 vCPUs (AMD EPYC).", "r²SCAN+rVV10 single point of a molecule in our DFT code, with a search for lower electronic states, 2 runs (3 to 5 atoms): 44 to 78 s each on 8 vCPUs (AMD EPYC).", "rev-vdW-DF2 single point of a molecule in our DFT code, with a search for lower electronic states, 2 runs (3 to 5 atoms): 27 to 66 s each on 8 vCPUs (AMD EPYC).", "RPBE single point of a molecule in our DFT code, with a search for lower electronic states, 2 runs (3 to 5 atoms): 11 to 74 s each on 8 vCPUs (AMD EPYC).", "HSE06-D3(BJ) single point of a molecule in our DFT code, with a search for lower electronic states (5 atoms): 10 s on one H100.", "ωB97M-V single point of a molecule in our DFT code, with a search for lower electronic states, 2 runs (3 to 5 atoms): 16 to 19 s each on one H200.", "anneals by molecular dynamics, and relaxations with a learned potential, and not DFT (130 atoms): 130 s on one shared H100.", "HSE06-D3(BJ) single point of a molecule in our DFT code, with a search for lower electronic states (3 atoms): 17 s on one H200."]}